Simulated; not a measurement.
{"formula": "LaRuGeF", "space_group": "P4/nmm", "property": "plasma frequency and Fermi velocity", "method": {"name": "r²SCAN", "program": "The DFT code and BoltzTraP2 26.3.1", "known_error": "In our tests on 28 metals, its plasma frequencies missed the measured ones by 13% in the median and were mostly too high, most of all in the magnets Fe and FeSn, at 1.7 and 2.6 times the measured."}, "notes": ["BoltzTraP2 interpolated the bands from 147 irreducible k-points. The sums over the Fermi surface are at 300 K, without spin–orbit coupling. The plasma frequency is Drude's, unscreened. All electrons are taken to have one mean free path λ, which isn't calculated. Correlations that make electrons heavier are left out."], "values": {"plasma_frequency_eV": 2.24, "rms_fermi_velocity_1e5_m_per_s": 3.45, "resistivity_times_mean_free_path_1e-16_ohm_m2": 37.0, "lowest_plasma_frequency_eV": 1.16, "highest_plasma_frequency_eV": 2.61, "resistivity_times_mean_free_path_along_best_axis_1e-16_ohm_m2": 29.2, "resistivity_times_mean_free_path_along_worst_axis_1e-16_ohm_m2": 80.0}, "structure": {"origin_choice": 2, "cell": {"a": 4.28, "c": 7.932}, "sites": [["La", "2c", 0.25, 0.25, 0.3135], ["Ru", "2a", 0.75, 0.25, 0], ["Ge", "2c", 0.25, 0.25, 0.8527], ["F", "2b", 0.75, 0.25, 0.5]], "relaxed_in": "r²SCAN", "starting_structure": "a calculated one from the Alexandria database"}, "ground_state": {"method": "r²SCAN", "program": "dft", "energy_above_hull_meV_per_atom": 28, "magnetic_order": "none"}, "notes_on_the_results": {"notes": ["The plasma frequency is 2.61 eV in the ab plane and 1.16 along c, with a root mean square of 2.24. On their own k-mesh, these sums have 0.29 states per eV and atom at the Fermi level.", "The resistivity times λ is 29.2 × 10⁻¹⁶ Ω m² in the ab plane and 80.0 along c, with a harmonic mean of 37.0."]}, "run_times": {"this_property": ["r²SCAN single point with band energies, 2 runs (8 atoms, 294 k-points): 14 s (bands at 60 k-points) and 17 s (bands at 147 k-points) on 4 vCPUs (AMD EPYC).", "r²SCAN single point with band energies (8 atoms, 294 k-points, bands at 320 k-points): 17 s on 16 vCPUs (Intel Xeon).", "BoltzTraP2, band interpolation and Boltzmann transport, 2 runs (8 atoms, 6 bands): 2 s (60 irreducible k-points) and 2 s (147 irreducible k-points) on 4 vCPUs (Intel Xeon).", "Together these used 6.9 vCPU-minutes."]}}